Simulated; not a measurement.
{"formula": "La6CO3N2", "space_group": "C2/m", "property": "plasma frequency and Fermi velocity", "method": {"name": "r²SCAN", "program": "The DFT code and BoltzTraP2 26.3.1", "known_error": "In our tests on 28 metals, its plasma frequencies missed the measured ones by 13% in the median and were mostly too high, most of all in the magnets Fe and FeSn, at 1.7 and 2.6 times the measured."}, "notes": ["BoltzTraP2 interpolated the bands from 2018 irreducible k-points. The sums over the Fermi surface are at 300 K, without spin–orbit coupling. The plasma frequency is Drude's, unscreened. All electrons are taken to have one mean free path λ, which isn't calculated. Correlations that make electrons heavier are left out."], "values": {"plasma_frequency_eV": 4.09, "rms_fermi_velocity_1e5_m_per_s": 6.96, "resistivity_times_mean_free_path_1e-16_ohm_m2": 20.9, "lowest_plasma_frequency_eV": 4.06, "highest_plasma_frequency_eV": 4.13, "resistivity_times_mean_free_path_along_best_axis_1e-16_ohm_m2": 20.5, "resistivity_times_mean_free_path_along_worst_axis_1e-16_ohm_m2": 21.4}, "structure": {"cell": {"a": 16.209, "b": 3.732, "c": 7.429, "beta": 103.05}, "sites": [["La", "4i", 0.1658, 0, 0.0855], ["La", "4i", 0.168, 0, 0.5799], ["La", "4i", 0.4991, 0, 0.7505], ["C", "2a", 0, 0, 0], ["O", "2c", 0, 0, 0.5], ["O", "4i", 0.3343, 0, 0.1705], ["N", "4i", 0.3296, 0, 0.6612]], "relaxed_in": "r²SCAN", "starting_structure": "a calculated one from the Alexandria database"}, "ground_state": {"method": "r²SCAN", "program": "dft", "energy_above_hull_meV_per_atom": 12, "magnetic_order": "none"}, "notes_on_the_results": {"notes": ["The plasma frequency is 4.13 eV normal to the bc plane, 4.07 along c and 4.06 along b, with a root mean square of 4.09. On their own k-mesh, these sums have 0.24 states per eV and atom at the Fermi level.", "The resistivity times λ is 20.5 × 10⁻¹⁶ Ω m² at 2° from the normal to the bc plane, 20.9 along b and 21.4 at 2° from c, with a harmonic mean of 20.9."]}, "run_times": {"this_property": ["r²SCAN single point with band energies, 8 runs (12 atoms, 240 k-points): from 9 s (bands at 262 k-points) to 34 s (bands at 1,009 k-points) on 16 vCPUs (AMD EPYC), summing to 2.7 min.", "BoltzTraP2, band interpolation and Boltzmann transport, 4 runs (12 atoms, 3 bands): from 4 s (112 irreducible k-points) to 22 s (2,018 irreducible k-points) on 4 vCPUs (AMD EPYC), summing to 37 s.", "Together these used 46 vCPU-minutes."]}}